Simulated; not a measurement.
{"formula": "ScRh2Ge", "space_group": "Cmcm", "property": "electric field gradients and quadrupole couplings", "method": {"name": "r²SCAN", "program": "dft", "known_error": "In our tests on 74 crystals, 83 quadrupole couplings of various elements lay typically 10% from the measured ones, and within 25% four times in five, though small ones can be far off."}, "notes": ["The gradients are for atoms at rest. Vzz is the tensor's principal value of largest size. A coupling is the size of eQVzz/h, for the isotope's tabulated quadrupole moment Q (Stone, IAEA, INDC(NDS)-0833, 2021)."], "caution": "Some of these results are doubtful; see the notes after them.", "values": {"sites": {"Sc": {"Vzz_1e21_V_per_m2": -2.15, "asymmetry": 0.46, "Vzz_axis": "along c", "isotope": "45Sc", "quadrupole_coupling_size_MHz": 11.4, "highest_NQR_line_MHz": 2.39}, "Rh": {"Vzz_1e21_V_per_m2": 5.11, "asymmetry": 0.22}, "Ge": {"Vzz_1e21_V_per_m2": 8.87, "asymmetry": 0.33, "isotope": "73Ge", "quadrupole_coupling_size_MHz": 42.0, "highest_NQR_line_MHz": 6.94}}}, "structure": {"cell": {"a": 3.1, "b": 10.925, "c": 7.324}, "sites": [["Sc", "4c", 0, 0.0257, 0.25], ["Rh", "8f", 0, 0.3673, 0.0435], ["Ge", "4c", 0, 0.7519, 0.25]], "relaxed_in": "r²SCAN", "starting_structure": "a calculated one from the Alexandria database"}, "ground_state": {"method": "r²SCAN", "program": "dft", "energy_above_hull_meV_per_atom": 58, "magnetic_order": "none"}, "notes_on_the_results": {"notes": ["At Rh and Ge, a coarser mesh of k-points may change the gradient by up to a quarter, or by 0.04 × 10²¹ V/m² where it is small.", "The remaining notes are on the crystal's structure and ground state.", "Another structure of this formula, one from Alexandria in space group I4/mmm, lies 40 meV per atom below the crystal."]}, "run_times": {"this_property": ["r²SCAN single point with electric field gradients, 2 runs (8 atoms): 19 s (1,470 k-points) and 23 s (3,240 k-points) on 16 vCPUs (Intel Xeon)."]}}